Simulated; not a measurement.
{"formula": "FeGeF4", "space_group": "Pmn2_1", "property": "refractive index and optical absorption", "method": {"name": "r²SCAN+U by independent particles, moved to HSE06's gap, without excitons, local fields, phonons or spin–orbit coupling", "program": "dft", "known_error": "We have no test on magnets, and in our tests on 54 other crystals with direct gaps over 1.2 eV, it missed the refractive index measured below the gap by 3% on average."}, "notes": ["In a magnet one shift for all transitions is crude, and those within an ion's own shell, which colour many such crystals, are missing.", "The onsets share the error of HSE06's gap. In our tests on 44 magnetic insulators of 3d metals, HSE06 missed the measured gap, mostly an edge of absorption, by 0.7 eV on average, and was usually too wide.", "Coordinates of k are in the reciprocal axes of the conventional cell.", "The remaining notes are on the crystal's structure and ground state.", "In our tests on five chlorides and bromides, the gap in r²SCAN with a U was up to 1.5 eV too narrow. We have tested no fluoride, whose gap may be several eV too narrow.", "r²SCAN+U can choose the wrong magnetic order, or give one to a crystal that really has none."], "caution": "The crystal's structure or ground state is in some doubt; see the notes after the results.", "values": {"refractive_index_at_long_wavelengths": 1.65, "electronic_permittivity": 2.72, "refractive_index_at_589_nm": 1.68, "refractive_index_at_589_nm_by_polarisation": {"along a": 1.67, "along b": 1.68, "along c": 1.69}, "birefringence_at_long_wavelengths": 0.022, "birefringence_at_589_nm": 0.019, "abbe_number": 32, "onset_of_direct_absorption_at_1_per_μm_eV": 4.47, "onset_above_band_gap_eV": 0.29, "onset_of_direct_absorption_at_10_per_μm_eV": 5.48, "direct_absorption_at_589_nm_per_μm": 0, "efficiency_of_an_ideal_solar_cell_0.5_μm_thick_by_direct_absorption_percent": 0.0}, "structure": {"cell": {"a": 5.884, "b": 5.479, "c": 5.377}, "sites": [["Fe", "2a", 0, 0.0397, 0], ["Ge", "2a", 0, 0.5914, 0.425], ["F", "2a", 0, 0.3805, 0.0839], ["F", "2a", 0, 0.8063, 0.7304], ["F", "4b", 0.2058, 0.8223, 0.2617]], "relaxed_in": "r²SCAN+U (U = 2.5 eV on Fe)", "starting_structure": "a calculated one from the Alexandria database"}, "ground_state": {"method": "r²SCAN+U", "program": "dft", "energy_above_hull_meV_per_atom": 142, "magnetic_order": "antiferromagnetic"}, "notes_on_the_results": {"notes": ["Every transition is moved up by 0.70 eV, which makes the least direct gap 4.25 eV, as in HSE06. The band gap in HSE06 is 4.18 eV, and without phonons nothing is absorbed between the two.", "The transition across r²SCAN+U's least direct gap, at the zone-boundary point k = (0, 0.5, 0), is forbidden or nearly so: its Kane energy 2|p|²/m is under 0.01 eV. The first transition at that point whose mean Kane energy is 1 eV or more lies 1.29 eV higher.", "Some polarisation reaches 1 per μm at 4.45 eV, and each has done so by 4.93 eV. But they don't all reach it at once until 5.23 eV. By axis, it is first reached at 4.92 eV along a, 4.48 eV along b and 4.45 eV along c.", "Up to 11 eV, the mean ε₂, smoothed by 0.1 eV, has peaks of 3.2 at 6.1 eV and 3.3 at 8.6 eV.", "The remaining notes are on the crystal's structure and ground state.", "Another structure of this formula, one from Alexandria in space group C2/c, lies 18 meV per atom below the crystal."]}, "run_times": {"this_property": ["HSE06 single point with band energies (12 atoms, 36 k-points, bands at 7 k-points, spin-polarised): 33 s on 16 vCPUs (AMD EPYC).", "r²SCAN+U single point with independent-particle optics (12 atoms, 240 k-points, 120-point k-mesh for the optics, 106 bands, k·p interpolation between the k-points, spin-polarised): 50 s on 16 vCPUs (AMD EPYC).", "r²SCAN+U single point with independent-particle optics (12 atoms, 240 k-points, 1 k-point for the optics, 32 empty bands, spin-polarised): 52 s on 16 vCPUs (AMD EPYC).", "Together these used 36 vCPU-minutes."]}}